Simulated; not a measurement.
{"formula": "LaFe9Si4", "space_group": "I4/mcm", "property": "dilute substitutional solute", "of": {"solute": "P"}, "method": {"name": "r²SCAN supercell, relaxed in a fixed cell and corrected for its strain", "program": "dft", "known_error": "In pure non-magnetic metals, plain r²SCAN missed 22 measured heats of solution by 0.13 eV on average and up to 0.5, 32 changes of volume by 0.6 Å³ and up to 3.8, with transition metals' the worst, and 18 bindings with a vacancy by 0.07 eV and up to 0.2, and all three heats at saturation were 0.3 to 0.7 eV too high; no compound was checked; no magnet was checked in this functional."}, "notes": ["One atom of P took the place of one of Si or Fe or La in a ferromagnetic supercell of 56 atoms that repeats every 8.2 Å, and the atoms were relaxed in the fixed cell. Each of five unlike sites was calculated.", "An element's sites are numbered in the order in which the structure lists them.", "The remaining notes are on the crystal's structure and ground state.", "r²SCAN puts the magnetic metals Cr, Fe and Co too low in energy beside many of their compounds, so one that has been made can seem unstable, most of all where that element is among its competing phases.", "r²SCAN can give a metal moments that are too large, or that the real one lacks, and can choose the wrong order."], "caution": "Some of these results are doubtful; see the notes after them.", "values": {"replaces": "Si", "heat_of_solution_from_its_element_eV": -1.02, "chemical_potential_of_the_replaced_atom_for_that_heat_from_its_element_eV": -0.76, "heat_of_solution_at_saturation_eV": 1.52, "change_of_volume_Å3_per_solute_atom": -0.2}, "structure": {"cell": {"a": 8.052, "c": 11.68}, "sites": [["La", "4a", 0, 0, 0.25], ["Fe", "4d", 0, 0.5, 0], ["Fe", "16k", 0.0635, 0.2029, 0], ["Fe", "16l", 0.1148, 0.6148, 0.3219], ["Si", "16l", 0.1786, 0.6786, 0.1201]], "relaxed_in": "r²SCAN", "starting_structure": "a calculated one from the Materials Project"}, "ground_state": {"method": "r²SCAN", "program": "dft", "energy_above_hull_meV_per_atom": 33, "magnetic_order": "ferromagnetic"}, "notes_on_the_results": {"notes": ["Its heat of solution on Si is −1.02 eV, counted from black P (space group Cmce; measured enthalpies usually start from red P or else from white P, which lies higher), so dissolving it gives off heat. By these energies the host lies above a mixture of other phases, and so can't grow in equilibrium. The conditions that those would set stand in for its growth, and of them the one that favours the solute most is taken, with a chemical potential, counted from the element at 0 K, of −0.76 eV for Si, in equilibrium with solid Fe₃Si from our own calculations and solid Fe₁₃Si₂ (structure by analogy). The heat would be −0.43 eV on Fe1, −0.42 eV on Fe2, 0.09 eV on Fe3 and 2.33 eV on La, in the growth that favours each. So those differences needn't be site preferences. The P prefers the site of Si to that of Fe1 by 0.71 eV where the host is grown poorest in Si, and the site of Si to that of Fe1 by 0.22 eV where it is poorest in Fe or La. At saturation the heat on Si is 1.52 eV, with chemical potentials, counted from the elements at 0 K, of −2.65 eV for P and −0.87 eV for Si, in equilibrium with solid Fe₃Si from our own calculations, solid LaFe₃Si₂ from Alexandria and solid LaP from the Materials Project. That heat depends on how stable solid Fe₃Si and solid LaFe₃Si₂ really are, for which only a predicted structure was used. The higher the heat at saturation, the less dissolves. The host lies 33 meV per atom above its competing phases of other formulas, and is taken as level with them for the chemical potentials, which is a convention: setting them by the host and some of those phases could move a heat by many times that much.", "With the P on Si, relaxing moves the nearest atoms: 9 Fe by 0.01 Å inwards on average; 1 Si by 0.06 Å outwards. The P ends 0.05 Å off the site, and as nearest neighbours has 9 Fe at 2.40 to 2.60 Å and 1 Si at 2.91 Å. By the cell's stress and the host's bulk modulus, each atom of P would hardly change the crystal's volume, by −0.2 Å³. The P has next to no moment. It changes the crystal's net moment by +0.81 μB.", "On Fe1 the P would change the volume by −4.0 Å³, has next to no moment, and has 8 Fe at 2.39 Å and 4 Si at 2.55 Å. On Fe2 it would change the volume by +0.1 Å³, has next to no moment, and has 6 Fe at 2.33 to 2.65 Å and 4 Si at 2.71 Å. On Fe3 it would change the volume by +1.4 Å³, has next to no moment, and has 6 Fe at 2.38 to 2.53 Å and 4 Si at 2.57 to 2.66 Å. On La it would change the volume by −0.9 Å³, ends 1.35 Å off the site, has a moment of 0.11 μB against the host's, and has 4 Fe at 2.34 Å.", "No site between the atoms was calculated. Each cell was relaxed again after the P had been pushed 0.3 Å off its place, so that no symmetry could hold it. That lowered the cell's energy by 2.04 eV for the lone P on La, and the results above are for that form. A lower form may still have been missed. Zero-point motion and the entropy of vibrations are left out."]}, "run_times": {"this_property": ["Choice of a supercell: 1 s on 16 vCPUs (AMD EPYC).", "r²SCAN single point, 9 runs (spin-polarised): from 63 s (28 atoms, 384 k-points) to 22 min (56 atoms, 192 k-points) on 16 vCPUs, summing to 60 min.", "r²SCAN relaxation in a fixed cell, 16 runs (56 atoms, 32 k-points, spin-polarised): from 89 s (4 steps) to 11 min (13 steps) on 16 vCPUs (Intel Xeon), summing to 61 min.", "Together these used 32 vCPU-hours.", "Its runs, timed or not, include those on the perfect crystal, but not any shared ones behind its elements' energies and its competing phases."]}}